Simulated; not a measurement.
{"formula": "YZr4O9", "space_group": "P1", "property": "surface energy and band edges", "of": {"face": "(0 0 1)", "terminations": ["YO, with O at 0.70 Å, Zr at 1.22 Å and 2 O at 1.64 Å beneath it as cut", "O, with Zr at 0.52 Å and O at 0.94 Å beneath it as cut"]}, "method": {"name": "r²SCAN on a slab, with HSE06 for the band edges that are marked so", "program": "dft", "known_error": "Magnets with a gap are untested, and on ten faces of other crystals ionisation energies were on average 0.8 eV too low in r²SCAN and 0.4 eV off in HSE06, and up to 1.7 and 1.1 too low."}, "notes": ["The slab was started in the crystal's magnetic order, and no other was tried at the face.", "The band edges given are the crystal's own.", "The surface stress is rough: in our test on one face of a metal, it went from 0.8 to 1.9 N/m with the mesh and the thickness.", "The cut breaks 10.2 Y–O (2.23 to 2.41 Å) and 10.2 Zr–O (2.07 to 2.28 Å) bonds per nm², for the two new faces together.", "The slab's two sides differ, so its energy and stress are their means, and any pair of numbers is in the order of the terminations.", "The slab's atoms weren't shaken in DFT, so any distortion that orders the orbitals at the face may have been missed. In our tests with a U on six faces whose ions have a choice of orbitals, shaking lowered two surface energies, by 12 and 23%.", "The slab is bare and stoichiometric. A learned potential (PET-OMat) chose its cut and starting positions, from which r²SCAN relaxed it, with its middle held. A reconstruction may have been missed.", "The remaining notes are on the crystal's structure and ground state.", "r²SCAN can choose the wrong magnetic order, or give one to a crystal that really has none."], "caution": "Some of these results are doubtful; see the notes after them.", "values": {"mean_surface_energy_J_per_m2": 1.37, "ionisation_energy_eV": [3.38, 2.62], "electron_affinity_eV": [3.0, 2.25], "ionisation_energy_hse06_eV": [3.69, 2.8], "electron_affinity_hse06_eV": [2.73, 1.84], "work_function_eV": [3.12, 2.36], "mean_tensile_surface_stress_averaged_over_directions_N_per_m": -0.3, "outer_atoms_move_out_from_slab_middle_A": [{"Y": -0.08, "O": -0.6}, {"O": -0.18}]}, "structure": {"cell": {"a": 5.193, "b": 6.144, "c": 6.252, "alpha": 80.55, "beta": 69.04, "gamma": 67.4}, "sites": [["Y", "1a", 0, 0, 0], ["Zr", "1a", 0.2536, 0.4237, 0.2126], ["Zr", "1a", 0.3607, 0.8475, 0.4292], ["Zr", "1a", 0.6423, 0.2449, 0.5503], ["Zr", "1a", 0.7587, 0.6566, 0.7957], ["O", "1a", 0.0544, 0.1662, 0.2788], ["O", "1a", 0.2235, 0.4902, 0.548], ["O", "1a", 0.3895, 0.7348, 0.1248], ["O", "1a", 0.4248, 0.9717, 0.7242], ["O", "1a", 0.5731, 0.0855, 0.2925], ["O", "1a", 0.6477, 0.3435, 0.8847], ["O", "1a", 0.7289, 0.5792, 0.4826], ["O", "1a", 0.9488, 0.935, 0.6652], ["O", "1a", 0.9968, 0.6279, 0.0086]], "relaxed_in": "r²SCAN", "starting_structure": "a calculated one from the Materials Project", "slab": {"atoms": 42, "thickness_A": 17.5, "surface_cell": {"a": 5.19, "b": 6.14, "gamma": 67.4}}}, "ground_state": {"method": "r²SCAN", "program": "dft", "energy_above_hull_meV_per_atom": 83, "magnetic_order": "ferromagnetic", "kind_of_order_is_decided_in_this_method": false}, "notes_on_the_results": {"notes": ["Relaxing forms new Zr–O bonds of 2.20 Å in place of severed ones.", "It moves O atoms by up to 1.0 Å, so the values are of a face that has rearranged, and may no longer end as it was cut.", "Relaxed in a learned potential, the crystal itself gains a little by distorting, which may have lowered this surface energy by up to 0.08 J/m².", "The slab has no gap. That may be because its faces have states of their own or charge passes between them, but also because its d or f electrons have filled other orbitals than in the crystal, so all its values are doubtful.", "HSE06 was run on a mesh that is coarse for a slab with no gap, so its band edges are less sure.", "Another cut of this face, which the learned potential puts about as low or lower, wasn't calculated to the end or failed a check.", "The remaining notes are on the crystal's structure and ground state.", "The magnetic order is undecided, since the lowest states are too close to rank with confidence.", "The gap depends on the order: in r²SCAN and on the same k-points, another state, with opposed spins and no net moment, has a gap that is 0.12 eV wider.", "In r²SCAN, a gap as narrow as this crystal's is often half the real one, or less."]}, "run_times": {"this_property": ["The learned potential PET-OMat, first guess at the structure, which DFT may not use (14 atoms): 11 s on 4 vCPUs (AMD EPYC).", "The learned potential PET-OMat, screening and relaxations of candidate slabs, 3 runs (at most 96 atoms): from 75 s (1 face) to 5.7 min (20 faces) on 16 vCPUs (Intel Xeon), summing to 9.3 min.", "r²SCAN single point, 6 runs (spin-polarised): from 4 s (28 atoms, 90 k-points) to 12 s (28 atoms, 648 k-points) on one H100 GPU, summing to 48 s.", "r²SCAN single point (14 atoms, 165 k-points, spin-polarised): 28 s on 4 vCPUs (AMD EPYC 9R45).", "r²SCAN single point, 3 runs (84 atoms, 54 k-points, spin-polarised, cell with vacuum): 6.9 to 8.9 min each on 32 vCPUs (AMD EPYC), summing to 23 min.", "r²SCAN single point, 3 runs (84 atoms, 15 k-points, spin-polarised, cell with vacuum): 3.6 to 9.3 min each on 16 vCPUs (AMD EPYC), summing to 18 min.", "r²SCAN relaxation in a fixed cell, 4 runs (spin-polarised, cell with vacuum): from 3.1 min (56 atoms, 12 k-points, 8 steps) to 5.9 min (84 atoms, 12 k-points, 8 steps) on 16 vCPUs, summing to 17 min.", "r²SCAN relaxation in a fixed cell, 6 runs (spin-polarised, cell with vacuum): from 76 s (28 atoms, 20 k-points, 7 steps) to 8.9 min (126 atoms, 8 k-points, 8 steps) on 16 vCPUs (AMD EPYC), summing to 29 min.", "r²SCAN single point, 16 runs (spin-polarised): from 14 s (14 atoms, 190 k-points) to 8.6 min (84 atoms, 54 k-points, cell with vacuum) on 16 vCPUs (AMD EPYC), summing to 43 min.", "r²SCAN single point (126 atoms, 36 k-points, spin-polarised, cell with vacuum): 11 min on 32 vCPUs (AMD EPYC).", "r²SCAN single point with band energies, 3 runs (bands at 17 k-points, spin-polarised, cell with vacuum): from 4.1 min (84 atoms, 15 k-points) to 8.4 min (126 atoms, 10 k-points) on 16 vCPUs (AMD EPYC), summing to 21 min.", "HSE06 single point with band energies (14 atoms, 48 k-points, bands at 6 k-points, spin-polarised): 42 s on 16 vCPUs (AMD EPYC).", "r²SCAN single point with band energies, 2 runs (14 atoms, bands at 1 k-point, spin-polarised): 30 s (48 k-points) and 57 s (126 k-points) on 4 vCPUs (Intel Xeon Platinum 8488C).", "HSE06 single point, 4 runs (spin-polarised, cell with vacuum): from 3.3 min (56 atoms, 6 k-points) to 12 min (84 atoms, 6 k-points) on 16 vCPUs (AMD EPYC), summing to 28 min.", "Together these used 62 vCPU-hours and 48 s of an H100.", "These runs were for 5 cuts of its faces together."]}}